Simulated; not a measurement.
{"formula": "MgPtIrO6", "space_group": "P-31c", "property": "orbital make-up of the electronic states", "method": {"name": "r²SCAN, with Löwdin's projections of the states", "program": "our DFT code", "known_error": "In our tests on 61 crystals, our DFT code and VASP agreed within 0.05 eV on a centre and 1 point on a share nine times in ten, but another choice of orbitals often changes a share by 10 to 60% of itself, and typically moves a centre by 0.1 eV, or by 0.3 for an early metal's d and 0.7 for a metal's p."}, "notes": ["Our DFT code projects the states on free atoms' orbitals, made orthogonal by Löwdin's method, and our own script averages over energy, so counts and shares are approximate.", "A shell's centre is the mean energy of the middle 80% of its filled states, over all its element's atoms, and its marks are the means around their 10% and 90% points. Its count includes its share of the bonds, so a formally empty shell has one too.", "What a shell has below the lowest energy that is counted, as in the 2s bands of N, O and F, is left out, so its count can be short.", "Energies are from the valence-band top, and states are counted down to −12 eV. A shell may have gaps between its marks, so its centre is a mean and needn't be a level. Weight in a distant band can pull a mark far out, and the centre too.", "The shares of the highest filled and the lowest empty state are means over any states that are degenerate with them. Those within 0.3 eV can differ, since a flatter band nearby can outweigh that state.", "The rest of the states lies in shells that aren't named, such as most elements' outer s, or in no orbital, as between the atoms. Most metals' empty p shells aren't projected on, so their neighbours' counts and shares take in part of that weight.", "The remaining notes are on the crystal's structure and ground state.", "The ground state's band edges weren't searched for again with spin–orbit coupling, so its gap with that may be too wide. The ground state's two gaps alone don't show whether spin–orbit coupling has inverted the bands.", "With spin–orbit coupling a gap in r²SCAN is usually too narrow, unless the bands are inverted, so it needn't be nearer the real one than the gap without.", "The magnetic orders were compared without spin–orbit coupling, which is strong on Ir, and can change which is lowest.", "r²SCAN can choose the wrong magnetic order, or give one to a crystal that really has none."], "caution": "The crystal's structure or ground state is in some doubt; see the notes after the results.", "values": {"filled_shells": {"Pt 5d": {"electrons_per_atom": 7.5, "centre_eV": -4.1, "lower_mark_eV": -7.3, "upper_mark_eV": -0.6}, "Ir 5d": {"electrons_per_atom": 6.2, "centre_eV": -4.89, "lower_mark_eV": -7.5, "upper_mark_eV": -0.7}, "O 2p": {"electrons_per_atom": 4.9, "centre_eV": -3.85, "lower_mark_eV": -7.1, "upper_mark_eV": -0.9}}, "shares_within_0.3_eV_of_the_valence_band_top_percent": {"O 2p": 63, "Pt 5d": 23, "Ir 5d": 11, "the rest": 2}, "shares_within_0.3_eV_of_the_conduction_band_bottom_percent": {"O 2p": 47, "Ir 5d": 43, "Pt 5d": 6, "the rest": 3}, "shares_of_the_highest_filled_state_percent": {"O 2p": 64, "Pt 5d": 23, "Ir 5d": 11, "the rest": 2}, "shares_of_the_lowest_empty_state_percent": {"Ir 5d": 47, "O 2p": 44, "Pt 5d": 5, "the rest": 5}}, "structure": {"cell": {"a": 5.107, "c": 8.853}, "sites": [["Mg", "2b", 0, 0, 0], ["Pt", "2c", "1/3", "2/3", 0.25], ["Ir", "2d", "2/3", "1/3", 0.25], ["O", "12i", 0.009, 0.3536, 0.6313]], "relaxed_in": "r²SCAN", "starting_structure": "a calculated one from the Alexandria database"}, "ground_state": {"method": "r²SCAN", "program": "our DFT code", "energy_above_hull_meV_per_atom": 75, "magnetic_order": "antiferromagnetic", "kind_of_order_is_decided_in_this_method": false}, "notes_on_the_results": {"notes": ["These states are calculated without spin–orbit coupling, which would split Ir 5d and Pt 5d, and could mix or swap the make-up of the band edges.", "The remaining notes are on the crystal's structure and ground state.", "The magnetic order is undecided, since the states that were compared may fill their orbitals differently.", "In its magnetic order, a distortion strains the crystal by up to 0.3%, which is averaged out in the structure that is given.", "Without a U, the gap in r²SCAN of a compound with moments on an open d shell can be several times too narrow."]}, "run_times": {"this_property": ["Our DFT code, r²SCAN single point with density of states (36 atoms, 96 k-points, 539-point k-mesh for the density of states, spin-polarised): 3.2 min on 16 vCPUs (AMD EPYC)."]}}